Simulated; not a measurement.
{"formula": "SrCa5S6", "space_group": "C2/m", "property": "point defect", "of": {"defect": "Cl on S's site", "site": ["S", "8j", 0.2446, 0.3294, 0.746]}, "method": {"name": "r²SCAN supercell at one k-point, searched from several starting structures in PBEsol, corrected for its size, and set against HSE06's band edges", "program": "VASP 6.6.1, with our DFT code for the band edges and the permittivity, and pydefect 0.10.1 for the correction"}, "notes": ["The remaining notes are on the crystal's structure and ground state.", "The gap in r²SCAN is typically 20 to 30% too narrow, by our tests."], "caution": "Some of these results are doubtful; see the notes after them.", "structure": {"cell": {"a": 7.053, "b": 12.215, "c": 7.05, "beta": 109.49}, "sites": [["Sr", "2a", 0, 0, 0], ["Ca", "2d", 0, 0.5, 0.5], ["Ca", "4g", 0, 0.3331, 0], ["Ca", "4h", 0, 0.1664, 0.5], ["S", "4i", 0.2561, 0, 0.7447], ["S", "8j", 0.2446, 0.3294, 0.746]], "relaxed_in": "r²SCAN", "starting_structure": "a calculated one from the Alexandria database"}, "values": {"host_band_gap_eV": 3.42, "stable_charges": [1, 0], "further_charges_may_be_stable": true, "transition_levels": [{"charges": "+1/0", "above_valence_band_eV": 3.38, "below_conduction_band_eV": 0.05, "kind": "shallow donor"}], "formation_energy_with_fermi_level_at_valence_band_top_eV": {"+1": -3.06, "0": 0.32}, "formation_energy_with_fermi_level_in_mid_gap_eV": -1.34, "growth_for_these_energies": {"favours_the_defect": "most", "chemical_potentials_from_elements_at_0_K_eV": {"Cl": -4.28, "S": -4.92}, "in_equilibrium_with": ["the phases into which the crystal would decompose, in its place", "elemental Ca", "solid CaS from the Materials Project", "solid SrS from the Materials Project", "solid SrCl₂ from the Materials Project"]}}, "ground_state": {"method": "r²SCAN", "program": "our DFT code", "energy_above_hull_meV_per_atom": 10, "magnetic_order": "none"}, "notes_on_the_results": {"notes": ["Charges from +1 to −1 were calculated, in a supercell of 48 atoms whose images lie 10.8 Å apart. There, at one mean-value k-point, away from Γ, VASP relaxed eleven defect structures with PBEsol, and then, with r²SCAN, the best at each charge that the defect held. A relaxation stops, often at its first step in the second functional, once it is predicted to gain under 4 meV more in the first or 8 meV in the second, and that gain is counted. One that runs out of steps may have up to 50 meV left. The size correction (after Kumagai and Oba) uses a static permittivity of 11.0. Of two sites it is on the one that is lowest at a charge of +1, by 0.04 eV in PBEsol. Its other charges were started only there, and on another site its levels may differ.", "Aligned by the mean electrostatic potential, HSE06's valence-band top lies 0.40 eV below r²SCAN's, and its conduction-band bottom 0.20 eV above r²SCAN's, whose gap is 2.82 eV with the supercell's settings. Unless it is said below, a deep level stays put while those edges move, so its depth changes by that edge's shift.", "The level (+1/0) is shallow: no deeper state of its electron was found by a search that began in PBEsol, and a hydrogen-like model with a calculated band mass of 0.43 free-electron masses binds it by roughly 0.048 eV.", "At a charge of +1, it has 5 Ca at 2.93 to 3.02 Å and 1 Sr at 3.02 Å, where S had 5 Ca at 2.82 to 2.89 Å and 1 Sr at 2.94 Å.", "These energies put the crystal 10 meV per atom above its competing phases of other formulas, which is within the functional's error, so it is taken as level with them, which narrows the chemical potentials' range or fixes them.", "At a charge of −1 the extra electrons spread widely from each of the search's usual starting structures that settled in PBEsol, whose conduction band lies too low. So four distorted starting structures were relaxed again at a k-point where that band lies 0.42 eV higher. None gave a settled structure with those electrons localised in the gap. A DX centre isn't ruled out.", "Cl₂ is taken as no richer than at 1000 K and 1 bar, and all else is at 0 K. With the Fermi level less than 3.06 eV above the valence-band top its energy is below zero, so it would form until it had pushed the Fermi level back.", "Only the nearest neighbours are listed, so longer bonds may be left out. HSE06 often makes so wide a gap too narrow, by a few tenths of an eV or, in the widest, by over 2 eV, so levels may lie further from one edge or both than is given, and one just inside the true gap may be missed. The edges' error also passes into the formation energies of charged states, and of those with a shallow or localised carrier."], "on_the_method": {"known_error": "Twenty donors' levels were 0.15 eV from measured ones on average, but the seven deeper than 0.1 eV were 0.4 off and the worst 1.4; formation energies were 0.5 eV off for Schottky and Frenkel pairs, nearly all in halides, and a like calculation of neutral oxygen vacancies was 0.8 eV off."}}, "run_times": {"this_property": ["Our DFT code, r²SCAN single point (12 atoms, 36 k-points): 7 s on 4 vCPUs (AMD EPYC).", "Our DFT code, HSE06 single point with band energies (12 atoms, 36 k-points, bands at 1 k-point): 30 s on 16 vCPUs (AMD EPYC).", "Our DFT code, r²SCAN single point with band energies (12 atoms, 4×4×4 k-mesh, bands at 4 k-points): 8 s on 4 vCPUs (AMD EPYC).", "Our DFT code, r²SCAN DFPT Γ-point phonons, permittivity and Born charges with their ground state (12 atoms, 36 k-points, further k-points of its own for the field's response): 26 s on 16 vCPUs (AMD EPYC).", "pydefect, finite-size charge corrections, 10 runs: 2 to 5 s each on 4 vCPUs (AMD EPYC), summing to 35 s.", "Its runs, timed or not, include those on the perfect crystal, and any on an element, but not those behind its hull of competing phases."]}}